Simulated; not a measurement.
{"reaction": "WF5(OH) → WF5 + OH", "what": "Loss of OH from pentafluoro(hydroxo)tungsten as a radical, in the gas", "ligands": {"OH": "hydroxo"}, "about": "Each species is calculated as one uncharged molecule in vacuum, in its lowest form found, whatever its form in a real solid, liquid or vapour. Molecules are chosen to fill series, and some have never been made.", "series": ["Loss of X from WF5X as a radical, in the gas", "Loss of OH from W(OH)Z5 as a radical, in the gas", "Loss of OH from W(OH)ₙF₆₋ₙ as a radical, in the gas"], "method": {"program": "The DFT code, in Gaussian basis sets, with all electrons and scalar relativity (X2C).", "structures": "Shapes, conformers and spins were searched with the learned potential OrbMol-v2. The lowest few of each spin were then relaxed in PBE0-D3(BJ), which also gave the harmonic vibrations. That used x2c-TZVPPall on C and H, and the energies' basis on other atoms.", "energies": "Single points on those structures, each with a search for lower electronic states, in x2c-TZVPPall (quadruple zeta from K on) with added diffuse functions, and with no counterpoise correction. Open shells are unrestricted, and so is a singlet where that lowers it. Each species has the spin that is lowest in ωB97M-V, which is the main method. ωB97M(2) is a double hybrid. Its second-order term can fail badly for a partly filled d shell, above all in the first row.", "CCSD(T)": "On restricted Hartree–Fock orbitals, in x2c-TZVPPall, plus MP2's change on going to x2c-QZVPPall with added diffuse functions. Hf to Hg instead have cc-pwCVTZ-PP and cc-pwCVQZ-PP, with core potentials. The valence is correlated, with any shells just under it, and the rest is frozen. It isn't extrapolated to a complete basis.", "thermal_terms": "An ideal gas at 1 bar, of rigid rotors with PBE0-D3(BJ)'s unscaled harmonic vibrations. The entropy of modes under about 100 cm⁻¹ is damped by Grimme's formula. Only one conformer counts, so entropies and free energies of floppy molecules are rough. All the methods share these terms, and the spin–orbit shift.", "charges_and_bond_orders": "Intrinsic charges and spin populations come from the DFT code's own form of intrinsic atomic orbitals, and bond orders are Wiberg–Mayer indices in similar orbitals.", "spin_orbit_coupling": "Its shift is that of self-consistent two-component PBE0, in a triple-zeta basis with spin–orbit core potentials on heavy atoms. A light degenerate radical has its first-order lowering instead, and a free F, Cl or Br atom has its hydride's shift plus that lowering (an atom's from the DFT code's built-in PBE atom)."}, "check_against_measurements": "This reaction counts as unchecked, as the check had too few cases like it. On 30 measured transition metals' bond enthalpies (nearly all to F, Cl or methyl, and none of them to Zr or Hf), ωB97M-V is off by a mean of 18 kJ/mol (4.8%), and passes the marks that were set beforehand.", "check_of_the_search": "Of 139 random reactions that were searched again, with 2.5 times the effort and other random starts, 0 of 263 species and 2 of 32 saddles came out over 4 kJ/mol lower. The largest fall in a barrier was 41 kJ/mol (13%). The reaction enthalpies moved by a mean of 0.1 kJ/mol (0.04%). That leaves out 1 whose repeat hadn't ended.", "products_less_reactants": {"enthalpy_at_298_K_kJ_per_mol": {"ωB97M-V": 388.7, "PBE0-D3(BJ)": 394.8, "r²SCAN-D4": 426.9, "ωB97M(2)": 405.0, "CCSD(T)": 405.1}, "agreement": "The 5 values agree on its sign. They span 38 kJ/mol, or 10% of ωB97M-V's.", "its_parts_kJ_per_mol": {"ωB97M-V electronic energy": 407.0, "spin–orbit shift": -8.9, "PBE0-D3(BJ) zero-point energy": -15.4, "heating to 298 K": 6.1}, "PBE0-D3(BJ)_entropy_at_298_K_J_per_mol_K": 166, "ωB97M-V_Gibbs_energy_at_1_bar_kJ_per_mol": {"298 K": 339, "500 K": 306, "700 K": 274}, "D3(BJ)_dispersion's_part_of_PBE0's_value_kJ_per_mol": 4.5}, "the_broken_bond_in_PBE0-D3(BJ)": {"ligand": "OH", "distances_Å": {"W–O": 1.835}, "bond_order": 1.06, "relaxed_force_constant_N_per_m": 411, "ligand's_intrinsic_charge_e": -0.24, "ligand's_Bader_charge_e": -0.46, "electronic_energy_to_part_the_unrelaxed_fragments_kJ_per_mol": 512, "their_relaxation_afterwards_kJ_per_mol": {"the rest": -98, "the ligand": 0}}, "ceilings_on_the_rate": {"method": "A rough ceiling, as no path was searched: the equilibrium constant, times the rate at which the two products would rejoin if every collision of hard spheres 5 Å across did so, and at most kT/h. A barrier to rejoining, a change of spin or the need to line up makes the real rate lower, perhaps by powers of ten. It's the forward rate alone, in the high-pressure limit, so a small molecule at a reactor's pressure can be far slower, and a surface far faster. The rates aren't checked against measurements, and an error of 10 kJ/mol changes one 8-fold at 300 °C. The methods share their entropies, whose error can be tenfold too, and isn't in the spread.", "200 °C": {"log10_of_the_rate_per_s": {"ωB97M-V": -24.3, "PBE0-D3(BJ)": -25.0, "r²SCAN-D4": -28.5, "ωB97M(2)": -26.1, "CCSD(T)": -26.1}, "spread_across_methods_in_powers_of_ten": 4.2, "in_ωB97M-V": {"set_by": "the products' parting", "ΔH_kJ_per_mol": 388, "log10_of_the_prefactor_of_exp(−ΔH/RT)_per_s": 18.6}}, "300 °C": {"log10_of_the_rate_per_s": {"ωB97M-V": -16.9, "PBE0-D3(BJ)": -17.5, "r²SCAN-D4": -20.4, "ωB97M(2)": -18.4, "CCSD(T)": -18.4}, "spread_across_methods_in_powers_of_ten": 3.5, "in_ωB97M-V": {"set_by": "the products' parting", "ΔH_kJ_per_mol": 388, "log10_of_the_prefactor_of_exp(−ΔH/RT)_per_s": 18.4}}, "400 °C": {"log10_of_the_rate_per_s": {"ωB97M-V": -11.7, "PBE0-D3(BJ)": -12.2, "r²SCAN-D4": -14.7, "ωB97M(2)": -13.0, "CCSD(T)": -13.0}, "spread_across_methods_in_powers_of_ten": 3.0, "in_ωB97M-V": {"set_by": "the products' parting", "ΔH_kJ_per_mol": 387, "log10_of_the_prefactor_of_exp(−ΔH/RT)_per_s": 18.3}}}, "species": [{"species": "WF5(OH)", "name": "pentafluoro(hydroxo)tungsten", "formula": "HF5OW", "spin": "singlet", "starts_relaxed": {"by the learned potential": 24, "by DFT, until clearly higher": 4}, "in_PBE0-D3(BJ)": {"bonds_to_the_centre": [{"ligand": "F", "count": 5, "distances_Å": {"W–F": 1.842}, "bond_order": 0.79, "relaxed_force_constant_N_per_m": 476, "ligand's_intrinsic_charge_e": -0.43}, {"ligand": "OH", "count": 1, "distances_Å": {"W–O": 1.835}, "bond_order": 1.06, "relaxed_force_constant_N_per_m": 411, "ligand's_intrinsic_charge_e": -0.24}], "angles_degrees": {"F–W–F": [86, 87, 89, 91, 94, 174, 180], "F–W–O": [88, 93, 174]}, "centre's_charge_e": {"intrinsic": 2.41, "Bader": 3.52}, "dipole_moment_D": 3.15, "highest_filled_level_eV": -11.39, "orbital_gap_eV": 7.47, "zero_point_energy_kJ_per_mol": 65.9, "entropy_at_298_K_J_per_mol_K": 391, "strongest_harmonic_infrared_bands_[cm⁻¹,km/mol]": [[458, 128], [666, 113], [700, 588], [736, 148], [3932, 364]], "atoms_Å": "W 0.000 0.000 0.000; F -0.664 -0.225 -1.703; F 1.259 -1.327 -0.273; F 1.238 1.152 -0.732; F -1.248 1.320 0.264; F 0.725 0.414 1.642; O -1.094 -1.294 0.704; H -1.094 -2.234 0.886"}}, {"species": "WF5", "name": "tungsten pentafluoride", "formula": "F5W", "spin": "doublet", "⟨S²⟩_in_ωB97M-V": 0.752, "starts_relaxed": {"by the learned potential": 16, "by DFT, until clearly higher": 5}, "in_PBE0-D3(BJ)": {"bonds_to_the_centre": [{"ligand": "F", "count": 2, "distances_Å": {"W–F": 1.826}, "bond_order": 0.88, "relaxed_force_constant_N_per_m": 272, "ligand's_intrinsic_charge_e": -0.42}, {"ligand": "F", "count": 2, "distances_Å": {"W–F": 1.882}, "bond_order": 0.73, "relaxed_force_constant_N_per_m": 450, "ligand's_intrinsic_charge_e": -0.5}, {"ligand": "F", "count": 1, "distances_Å": {"W–F": 1.805}, "bond_order": 0.89, "relaxed_force_constant_N_per_m": 545, "ligand's_intrinsic_charge_e": -0.4}], "angles_degrees": {"F–W–F": [90, 109, 125, 126, 179]}, "centre's_charge_e": {"intrinsic": 2.25, "Bader": 3.08}, "centre's_intrinsic_spin_population": 0.84, "dipole_moment_D": 0.73, "highest_filled_level_eV": -6.92, "orbital_gap_eV": 3.11, "zero_point_energy_kJ_per_mol": 27.9, "entropy_at_298_K_J_per_mol_K": 373, "strongest_harmonic_infrared_bands_[cm⁻¹,km/mol]": [[194, 22], [647, 177], [663, 285], [748, 157], [760, 21]], "atoms_Å": "W 0.000 0.000 0.000; F -0.777 -0.632 -1.526; F -0.736 -1.440 0.963; F 1.660 -0.736 0.181; F 0.746 1.425 -0.978; F -0.762 1.170 1.144"}}, {"species": "OH", "name": "hydroxyl radical", "formula": "HO", "smiles": "[OH]", "spin": "doublet", "⟨S²⟩_in_ωB97M-V": 0.753}], "run_times": ["search over shapes, conformers and spins, with the learned potential OrbMol-v2, 3 runs (2 to 8 atoms): 14 to 37 s each on 4 vCPUs (AMD EPYC, Intel Xeon).", "PBE0-D3(BJ) relaxations and vibrations, in the DFT code, 3 runs (2 to 8 atoms): 5 to 1,628 s each on 4 vCPUs (AMD EPYC).", "single points in four functionals, with PBE0's charges and bond orders, in the DFT code, 3 runs (2 to 8 atoms): 8 to 118 s each on 4 vCPUs (AMD EPYC).", "PBE0 single points without and with spin–orbit coupling, in the DFT code, 3 runs (2 to 8 atoms): 4 to 35 s each on 4 vCPUs (AMD EPYC).", "CCSD(T) in a triple-zeta basis, and MP2 in a quadruple-zeta one, in the DFT code, 2 runs (6 to 8 atoms): 73 to 285 s each on 16 vCPUs (AMD EPYC).", "CCSD(T) in a triple-zeta basis, and MP2 in a quadruple-zeta one, in the DFT code (2 atoms): 3 s on 4 vCPUs (AMD EPYC).", "PBE0-D3(BJ) single points of the two unrelaxed fragments, in the DFT code (6 atoms): 28 s on 4 vCPUs (AMD EPYC)."]}